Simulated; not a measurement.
{"formula": "CoMn2Ti2S8", "space_group": "C2/m", "property": "magnetic ground state among collinear orders", "method": {"name": "r²SCAN", "program": "dft", "known_error": "On metals of V to Ni other than oxides and halides in our tests, it told rightly whether a magnet has a net moment or is an antiferromagnet in 82 of 96, made strong magnets' net moments 14% too large on average, and gave moments to 13 of 22 that have no magnetic order. Its competing phases and elements may have used one too. Put on one zero, their energies agreed within 0.13 meV per atom in nine of ten, but about one magnetic run in fifty ended in another state."}, "notes": ["The moments are spins alone, and a site's is that within a sphere whose radius is about 0.4 of its atom's shortest bond.", "A label such as S1 counts that element's sites, in the structure's order.", "The polarisation is averaged over about 0.1 eV.", "Without a U, r²SCAN can turn an insulating sulfide or selenide with moments into a metal, as r²SCAN did GaV₄S₈ in our tests, though most such metals had no gap in HSE06 either.", "r²SCAN can give a metal moments that are too large, or that the real one lacks, and can choose the wrong order."], "caution": "Some of these results are doubtful; see the notes after them.", "values": {"magnetic_order": "ferromagnetic", "kind_of_order_is_decided_in_this_method": true, "net_moment_μB_per_formula_unit": 9.0, "magnetisation_T": 0.46, "site_moments_μB": {"Co": 1.54, "Mn": 3.5, "Ti": 0.12, "S1": -0.05, "S2": -0.04, "S3": -0.03}, "spin_polarisation_at_fermi_level_percent": 100, "whole_band_gap_of_the_insulating_spin_eV": 0.6, "list_of_orders": [{"order": "parallel spins", "energy_meV_per_magnetic_atom": 0}, {"order": "Co opposed to Mn (spins opposed in none of the Mn–Mn pairs at 3.31 Å, all of the Co–Mn pairs at 4.40 Å and all at 4.45 Å) (2.0 μB on Co)", "energy_meV_per_magnetic_atom": 28}, {"order": "spins opposed in none of the Mn–Mn pairs at 3.31 Å, all of the Co–Mn pairs at 4.40 Å and none at 4.45 Å", "energy_meV_per_magnetic_atom": 32}, {"order": "spins opposed in all of the Mn–Mn pairs at 3.31 Å, all of the Co–Mn pairs at 4.40 Å and half at 4.45 Å", "energy_meV_per_magnetic_atom": 41}]}, "structure": {"cell": {"a": 11.128, "b": 6.912, "c": 8.027, "beta": 132.24}, "sites": [["Co", "2a", 0, 0, 0], ["Mn", "4h", 0, 0.2607, 0.5], ["Ti", "4i", 0.2623, 0, 0.0162], ["S", "4i", 0.0261, 0, 0.3254], ["S", "4i", 0.4578, 0, 0.6681], ["S", "8j", 0.2067, 0.2447, 0.17]], "relaxed_in": "r²SCAN", "starting_structure": "a calculated one, made by putting other elements into a structure from the Materials Project or the Crystallography Open Database and relaxing it with the learned potential PET-OMat"}, "ground_state": {"method": "r²SCAN", "program": "dft", "energy_above_hull_meV_per_atom": 60}, "notes_on_the_results": {"notes": ["By their coarse meshes of k-points, the list's energies can be several meV off.", "This is the lowest state found from 20 collinear starts. The list's distances and energies, per Co or Mn atom, are from rougher runs with fewer k-points, on the structure relaxed from parallel spins. With the two compared states relaxed and with the full k-points, the best other state lies 10.6 meV per Co or Mn atom higher. The list leaves out further states, from +36 up.", "It is a half-metal, with its gap in the minority spin."]}}